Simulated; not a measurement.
{"formula": "Li2Pt(IO3)6", "space_group": "P3", "property": "point defect", "of": {"defect": "Mn on Li's site", "site": ["Li", "1b", "1/3", "2/3", 0.4549]}, "method": {"name": "r²SCAN supercell at one k-point, searched from several starting structures in PBEsol, corrected for its size, and set against HSE06's band edges", "program": "VASP 6.6.1, with our DFT code for the band edges and the permittivity, and pydefect 0.10.1 for the correction", "known_error": "Twenty-nine levels of Ti to Cu, nearly all in tetrahedral semiconductors, were 0.2 eV from measured ones on average, but both in gaps of over 3.5 eV were 0.8 too high; formation energies were 0.5 eV off for Schottky and Frenkel pairs, nearly all in halides, and a like calculation of neutral oxygen vacancies was 0.8 eV off."}, "notes": ["The band edges are HSE06's, by our DFT code, 3.5 eV apart. Aligned by the mean electrostatic potential, HSE06's valence-band top lies 0.78 eV below r²SCAN's, and its conduction-band bottom 0.40 eV above r²SCAN's, whose gap is 2.35 eV with the supercell's settings. These values leave out spin–orbit coupling, which narrows the ground state's gap by 0.04 eV. Unless it is said below, a deep level stays put while those edges move, so its depth changes by that edge's shift.", "Only the nearest neighbours are listed, so longer bonds may be left out.", "The remaining notes are on the crystal's structure and ground state.", "In our tests on compounds of Rh, Ir, Pd, Pt or Au with oxygen or a halogen, the gap in r²SCAN was typically 30 to 50% narrower than HSE06's, which may itself be too wide."], "caution": "Some of these results are doubtful; see the notes after them.", "structure": {"cell": {"a": 9.285, "c": 5.289}, "sites": [["Li", "1a", 0, 0, 0], ["Li", "1b", "1/3", "2/3", 0.4549], ["Pt", "1c", "2/3", "1/3", 0.553], ["I", "3d", 0.0072, 0.3612, 0.9132], ["I", "3d", 0.3048, 0.3024, 0.4236], ["O", "3d", 0.057, 0.2149, 0.7768], ["O", "3d", 0.1135, 0.5337, 0.6994], ["O", "3d", 0.1717, 0.7229, 0.2343], ["O", "3d", 0.2189, 0.1233, 0.2195], ["O", "3d", 0.463, 0.2088, 0.7655], ["O", "3d", 0.5294, 0.3875, 0.3231]], "relaxed_in": "r²SCAN", "starting_structure": "a guess, made by putting other elements into another crystal's structure, and relaxing or resizing it with learned potentials"}, "values": {"stable_charges": null, "transition_levels": null, "formation_energy_with_fermi_level_at_valence_band_top_eV": null, "formation_energy_with_fermi_level_in_mid_gap_eV": null}, "ground_state": {"method": "r²SCAN", "program": "our DFT code", "energy_above_hull_meV_per_atom": 0, "magnetic_order": "none"}, "notes_on_the_results": {"notes": ["Charges from +6 to 0 were calculated, in a supercell of 81 atoms whose images lie 10.7 Å apart. There, at one mean-value k-point, away from Γ, VASP relaxed 43 defect structures with PBEsol, and then, with r²SCAN, the best at each charge that the defect held. A relaxation stops, often at its first step in the second functional, once it is predicted to gain under 4 meV more in the first or 8 meV in the second, and that gain is counted. One that runs out of steps may have up to 50 meV left. The size correction (after Kumagai and Oba) uses a static permittivity of 7.0 to 9.1 by axis. Of two sites it is on the one that is lowest at a charge of +4, by 0.83 eV in PBEsol. Its other charges were started only there, and on another site its levels may differ.", "The defect's levels aren't settled, since at a charge of +6 a run didn't finish or didn't settle.", "The study goes on without counting those runs of the defect, so none of the numbers below is settled. As the Fermi level rises through the gap, the defect's charge goes from +3 to +2, then +1, then 0. (+3/+2) lies 0.72 eV above the valence-band top and 2.82 eV below the conduction-band bottom. (+2/+1) lies 1.29 eV above the valence-band top and 2.25 eV below the conduction-band bottom. (+1/0) lies 2.63 eV above the valence-band top and 0.90 eV below the conduction-band bottom.", "At a charge of +3, with three unpaired electrons and 95% of the atoms' spin on one Mn, it has 6 O at 1.93 Å, where Li had 6 O at 2.16 to 2.20 Å, and lies 0.4 Å off the site. At a charge of +2, with four unpaired electrons and 94% of the atoms' spin on one Mn, it has 6 O at 1.94 to 2.21 Å, where Li had 6 O at 2.16 to 2.20 Å, and lies 0.3 Å off the site. At a charge of +1, with five unpaired electrons and 95% of the atoms' spin on one Mn, it has 6 O at 2.14 to 2.17 Å, where Li had 6 O at 2.16 to 2.20 Å. At a charge of 0, with four unpaired electrons and 81% of the atoms' spin on one Mn, it has 6 O at 2.12 to 2.19 Å, where Li had 6 O at 2.16 to 2.20 Å.", "Formation energy, not settled: 1.64 eV with the Fermi level in mid-gap (−2.14 eV at the valence-band top and 2.50 eV at the conduction-band bottom), with chemical potentials, counted from the elements at 0 K, of −6.18 eV for Mn and −4.15 eV for Li, in equilibrium with solid PtO₂ from the Materials Project, solid LiIO₃ from the Materials Project and solid Li₂Mn(IO₃)₆ (structure by analogy). By these energies the crystal can't form from I₂ and O₂ at 1000 K and 1 bar (−1.06 eV for I and −1.10 eV for O), so the growth that needs the least of those gases is taken, whether or not it is the best. Where the energy is below zero, the defect would form until it had moved the Fermi level.", "At a charge of +2 the defect can capture an electron from the conduction-band bottom, which frees 2.25 eV. Its luminescence isn't settled, since its levels aren't, so these numbers are only for information. The atoms then move, by 4.6 amu^½ Å in mass-weighted distance, and give 0.94 eV to phonons, so the emission peaks at 1.31 eV. Of that relaxation, 0.14 eV is the correction for the cell's size, mostly for the ions' polarisation beyond it. The motion and its forces are only those within the cell. By the forces that set off that motion, the phonons' mean energy is 48 meV, and so the Huang–Rhys factor is 19. That makes the band 0.50 eV wide at half its height in the cold, and 0.59 eV at 300 K. The two states' parabolas cross 0.45 eV up, which is the classical barrier to capture without light. Any error in HSE06's gap passes into these energies.", "At a charge of +6 at least one starting structure didn't settle, or rearranged the whole cell, and is left out. Where Mn has a partly filled d or f shell, its levels are less sure, since r²SCAN misplaces such a shell. No run was made at a negative charge, since the search stops where PBEsol shows no level of the defect's own for more electrons, so such a state isn't ruled out."]}, "run_times": {"this_property": ["Our DFT code, r²SCAN single point (27 atoms, 36 k-points): 47 s on 4 vCPUs (Intel Xeon).", "Our DFT code, HSE06 single point with band energies (27 atoms, 36 k-points, bands at 4 k-points): 3.2 min on 16 vCPUs (AMD EPYC).", "Our DFT code, r²SCAN single point with band energies (27 atoms, 48 k-points, bands at 4 k-points): 47 s on 4 vCPUs (Intel Xeon).", "Our DFT code, r²SCAN DFPT Γ-point phonons, permittivity and Born charges with their ground state (27 atoms, 36 k-points, further k-points of its own for the field's response): 3.4 min on 16 vCPUs (Intel Xeon).", "pydefect, finite-size charge corrections, 44 runs: 1 to 3 s each on 4 vCPUs, summing to 96 s.", "Its runs, timed or not, include those on the perfect crystal, and any on an element, but not those behind its hull of competing phases."]}}